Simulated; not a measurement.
{"subject": "A step of wet etching: the Si–Si bond of Si(SiH₃)₃–SiH₃, attacked in water by H₂O₂ with F⁻, as an oxidant, with 3 further water molecules", "context": "The cluster is a free molecule that stands for one site of silicon, with no lattice to hold it. The etchant is met in buffered HF with H₂O₂. Clusters and etchants are crossed systematically, so this needn't be a workable etch, and one step's rate isn't a film's etch rate.", "cluster_smiles": "[SiH3][Si:1]([SiH3])([SiH3])[SiH3:2]", "etchant_smiles": "[OH:3][OH:4].[F-]", "numbered_atoms": "1 is the centre, 2 leaves it, and 3 or an atom like it attacks, and parts from 4. Protons on N, O, S and halogens are free to move, so the names are of the starting forms.", "total_charge": -1, "method": {"search": "A learned potential (OrbMol-v2), with a correction for the solvent that we fitted to DFT, searched at random for the complexes, intermediates and saddles, with protons passing directly or by way of the other molecules. It kept only paths on which the named etchant breaks the named bond, though a water may bind the centre too, and which leave the cluster's other bonds whole. So an attack by another of the molecules, on another bond or on a capping group may be faster. Most of that search ran on a quicker network that we taught to copy the potential, which then refined the lowest. All structures are closed shells, so no path by way of radicals, or of the solid's own electrons and holes, was searched.", "structures_and_vibrations": "B3LYP-D4 in PySCF, in a C-PCM continuum of water with SMD's radii (but at least 2 Å for metals), then converged the lowest candidates, followed each saddle downhill to both its ends by relaxations in short steps, and gave the vibrations, by differences of its forces. Its basis is def2-SVP on H to F, and def2-TZVP on heavier atoms without the main groups' f functions, with diffuse functions on N, chalcogens and halogens. Every structure, vibration and energy here is from DFT or beyond. ", "energies": "Final energies are single points by PySCF, in the def2-TZVPD basis with density fitting, in SMD's continuum of water at 25 °C, with SMD18's radii for Br and I and at least 2 Å for each metal. Elements past Kr have def2's scalar-relativistic core potentials, and there is no other relativity, no spin–orbit coupling and no counterpoise correction. The second continuum is C-PCM, with 1.2 times the van der Waals radii (1.32 Å for H, and at least 2.4 Å for metals) and no surface tensions. The values in a vacuum are on the same structures. There most ions with two or more negative charges don't bind their last electrons, which only the basis holds in. CCSD(T) is a composite estimate of its basis limit in a vacuum, with ωB97M-V's solvation energy added: Hartree–Fock in quadruple zeta, MP2's correlation extrapolated from triple and quadruple zeta (both by PySCF), and Psi4's DLPNO-CCSD(T) less its local MP2 in triple zeta, with its normal cut-offs, but for a tight one on pairs and looser ones on triples. The bases are jun-cc-pV(n+d)Z for H, B to F and Al to Cl, cc-pwCVnZ for the d block, and aug-cc-pwCVnZ less its highest diffuse shell for the heavier p block, with core potentials from Cu on. The d block's outer cores and the heavier p block's d shells are correlated, and other cores are frozen. On 14 small reactions of ours, the local approximation was 0.014 eV (0.6% of their mean size) from canonical CCSD(T) on average, and at most 0.04 eV (3%), and bound every complex a little too weakly.", "charges_and_bond_orders": "Charges, Wiberg's bond orders (both in intrinsic atomic orbitals) and frontier levels are ωB97M-V's in SMD. Atoms are numbered by their lines in that point's own structure, and angles are in degrees.", "free_energies": "A free energy adds to each method's energy the zero-point and thermal terms of a rigid rotor and harmonic oscillator, with Grimme's free-rotor entropy for soft modes, at 1 mol/L. Each state is the lowest arrangement that was found for it, with no symmetry number or entropy of conformers, so values are for one bond. Changes of conformer and of hydrogen bonds, the moves of protons away from an intermediate's centre or within the reactants' and products' complexes, and a metal's uptake of water are all taken to be fast.", "barriers_and_rates": "The barrier is the largest rise in free energy along the path, from the separate reactants, their complex, or any intermediate that is reached before that rise's top. B3LYP-D4, with estimated thermal terms, judges which minima off the path are so reached. But where such a minimum seemed deep enough to raise the barrier, and its way in lay within about 30 kJ/mol of that top, ωB97M-V at 25 °C settles it for all methods. Every method's barrier is along the path that is lowest by ωB97M-V, which needn't be its own lowest. Rates are Eyring's, with no tunnelling or recrossing. The continuum is that of pure water at 25 °C at every temperature, which is a rough stand-in for a hot or concentrated bath, and its own entropy is counted in the energy. Bringing molecules together costs a gas's entropy here, so a barrier from the separate reactants probably grows too fast with temperature, by roughly 15 kJ/mol in 100 K, and these rates give no reliable activation energy."}, "known_errors": "These calculations missed their check against measurements, in every method. On 31 measured rates of molecules in water, ωB97M-V's barriers are 13 kJ/mol (17%) off on average, which is over a hundredfold in rate. It orders 49 of 53 clearly different pairs of molecules' rates rightly, but its differences are about as far off as the measured ones are large. Against 19 etch rates of Si, Ge and their compounds, each taken as one site's barrier, it's 27 kJ/mol (30%) off, and orders only 16 of 21 clear pairs rightly, so it doesn't predict selectivities. Its 22 activation energies are 30 kJ/mol (51%) too low on average. No molecule tested an oxidation, fluoride's attack on Si, or any bond of Si or Ge but Si–O, and nothing tested HfO₂, ZrO₂, a low-k film or any III–V compound but AlN. For Si–Si and Si–H bonds, ωB97M-V's barriers are 4 kJ/mol (5%) off on average against five etch rates of silicon, in baths with no oxidant. In our oxidations by peroxides, ωB97M-V is on average 14 kJ/mol (about 12% of the barrier) above CCSD(T) at 100 highest saddles whose O–O is over 1.7 Å, by up to 49, but on average level with it at 292 shorter ones. So a barrier with a long O–O is probably too high, and its choice between two mechanisms with unlike O–O lengths is unreliable. The products' complex is the lowest oxidised form that was found, which may lie further steps beyond the last saddle. In our own tests, three new searches in place of the one, with an earlier and less thorough way of following them up, moved 102 barriers by 4 kJ/mol (6%) on average, 13 of them by over 10, and by at most 26. Converging and vibrating the structures again in a triple-zeta basis on every atom moved 21 smaller cases' barriers by 1.2 kJ/mol (1.4%) on average, and by at most 4. The forces leave out the grid's response. Adding it, on a finer grid, moved 34 structures' free energies by 0.3 kJ/mol on average (0.4% of a typical barrier), and by at most 3.", "separate_reactants": {"about": "The zero of every level is the cluster alone at 1 mol/L, and the etchant together with its waters at 1 mol/L, each in the continuum. That leaves out the coming together of F⁻ and H₂O₂ from a dilute bath, whose free energy is −6 kJ/mol by ωB97M-V at 1 mol/L, from three waters round each. The etchant's waters are arranged as in a further search, for forms with fewer hydrogen bonds, whose softer vibrations lower the free energy. ", "cluster": {"centre": "Si2", "centre's_charge": -0.2, "centre's_neighbours": [{"atoms": "Si2–Si5", "group": "SiH₃, which leaves", "length_ang": 2.345, "bond_order": 0.99, "charge": 0.43}, {"atoms": "Si2–Si1", "group": "SiH₃", "length_ang": 2.344, "bond_order": 0.99, "charge": 0.43, "angle_from_the_leaving_atom": 109}, {"atoms": "Si2–Si3", "group": "SiH₃", "length_ang": 2.345, "bond_order": 0.99, "charge": 0.43, "angle_from_the_leaving_atom": 109}, {"atoms": "Si2–Si4", "group": "SiH₃", "length_ang": 2.344, "bond_order": 0.99, "charge": 0.43, "angle_from_the_leaving_atom": 109}], "highest_filled_eV": -9.749, "lowest_empty_eV": 0.969}, "etchant_with_its_waters": {"molecules": "H₂O₂ + F⁻ + 3 H₂O", "highest_filled_eV": -10.671, "imaginary_modes_counted_as_real_per_cm": ["10i"]}}, "mechanism": "oxidation in several steps", "lowest_path_found": [{"point": "the reactants' complex", "molecules": "Si₅H₁₂ + H₂O₂ + F⁻ + 3 H₂O", "free_energy_at_25_C_kJ_per_mol": {"ωB97M-V": 39.5, "PBE0-D3(BJ)": 36.2, "r²SCAN-D4": 35.2, "LC-ωPBE-D3(BJ)": 40.8, "ωB97M-V in C-PCM": 41.7}, "energy_without_thermal_terms_by_ωB97M-V_kJ_per_mol": -30.2, "centre": "Si2", "centre's_charge": -0.2, "centre's_neighbours": [{"atoms": "Si2–Si5", "group": "SiH₃, which leaves", "length_ang": 2.345, "bond_order": 0.99, "charge": 0.42}, {"atoms": "Si2–Si1", "group": "SiH₃", "length_ang": 2.346, "bond_order": 0.99, "charge": 0.42, "angle_from_the_leaving_atom": 108}, {"atoms": "Si2–Si3", "group": "SiH₃", "length_ang": 2.345, "bond_order": 0.99, "charge": 0.42, "angle_from_the_leaving_atom": 110}, {"atoms": "Si2–Si4", "group": "SiH₃", "length_ang": 2.346, "bond_order": 0.99, "charge": 0.42, "angle_from_the_leaving_atom": 113}], "imaginary_modes_counted_as_real_per_cm": ["45i"]}, {"point": "held point 1", "what": "No lower saddle was found for this part, in which Si5–F8 forms and Si2–Si5 breaks. In its place this is the structure relaxed with Si2–Si5 held apart, from which DFT falls to the bonded side when it's let go.", "force_left_on_that_bond_eV_per_ang": 0.14, "free_energy_at_25_C_kJ_per_mol": {"ωB97M-V": 68.5, "PBE0-D3(BJ)": 84.2, "r²SCAN-D4": 81.3, "LC-ωPBE-D3(BJ)": 105.1, "ωB97M-V in C-PCM": 69.2}, "energy_without_thermal_terms_by_ωB97M-V_kJ_per_mol": 0.7, "centre": "Si2", "centre's_charge": -0.53, "centre's_neighbours": [{"atoms": "Si2–Si5", "group": "SiH₃(F), which leaves", "length_ang": 4.215, "bond_order": 0, "charge": 1.07}, {"atoms": "Si2–Si1", "group": "SiH₃", "length_ang": 2.354, "bond_order": 1.03, "charge": 0.34, "angle_from_the_leaving_atom": 170}, {"atoms": "Si2–Si3", "group": "SiH₃", "length_ang": 2.353, "bond_order": 1.03, "charge": 0.34, "angle_from_the_leaving_atom": 92}, {"atoms": "Si2–Si4", "group": "SiH₃", "length_ang": 2.353, "bond_order": 1.03, "charge": 0.34, "angle_from_the_leaving_atom": 79}], "other_imaginary_modes_counted_as_real_per_cm": ["21i"]}, {"point": "intermediate 1", "what": "an intermediate with the bond broken and nothing in its place", "molecules": "Si₄H₉⁻ + SiH₃F + H₂O₂ + 3 H₂O", "free_energy_at_25_C_kJ_per_mol": {"ωB97M-V": 49.4, "PBE0-D3(BJ)": 55.2, "r²SCAN-D4": 54.6, "LC-ωPBE-D3(BJ)": 73.6, "ωB97M-V in C-PCM": 46.2}, "energy_without_thermal_terms_by_ωB97M-V_kJ_per_mol": -27.4, "centre": "Si2", "centre's_charge": -0.5, "centre's_neighbours": [{"atoms": "Si2–Si5", "group": "SiH₃(F), which leaves", "length_ang": 3.187, "bond_order": 0.21, "charge": 1.0}, {"atoms": "Si2–Si1", "group": "SiH₃", "length_ang": 2.35, "bond_order": 1.01, "charge": 0.36, "angle_from_the_leaving_atom": 156}, {"atoms": "Si2–Si3", "group": "SiH₃", "length_ang": 2.345, "bond_order": 1.02, "charge": 0.35, "angle_from_the_leaving_atom": 103}, {"atoms": "Si2–Si4", "group": "SiH₃", "length_ang": 2.348, "bond_order": 1.01, "charge": 0.36, "angle_from_the_leaving_atom": 95}]}, {"point": "saddle 1", "what": "Between the two ends of its descents, Si2–O7 forms, Si5–O7 forms, O6–O7 breaks and H25 moves from O7 to O6.", "unstable_mode_per_cm": "497i", "that_mode_mostly_changes": ["O6–O7", "Si2–O7"], "free_energy_at_25_C_kJ_per_mol": {"ωB97M-V": 103.6, "PBE0-D3(BJ)": 102.9, "r²SCAN-D4": 76.9, "LC-ωPBE-D3(BJ)": 145.7, "ωB97M-V in C-PCM": 101.9}, "energy_without_thermal_terms_by_ωB97M-V_kJ_per_mol": 35.0, "centre": "Si2", "centre's_charge": -0.45, "centre's_neighbours": [{"atoms": "Si2–Si5", "group": "SiH₃(F), which leaves", "length_ang": 3.341, "bond_order": 0.16, "charge": 1.03}, {"atoms": "Si2–Si1", "group": "SiH₃", "length_ang": 2.345, "bond_order": 1.01, "charge": 0.35, "angle_from_the_leaving_atom": 87}, {"atoms": "Si2–Si3", "group": "SiH₃", "length_ang": 2.345, "bond_order": 1.01, "charge": 0.36, "angle_from_the_leaving_atom": 101}, {"atoms": "Si2–Si4", "group": "SiH₃", "length_ang": 2.341, "bond_order": 1.01, "charge": 0.37, "angle_from_the_leaving_atom": 157}, {"atoms": "Si2–O7", "group": "OH(O)", "length_ang": 2.682, "bond_order": 0.15, "charge": -0.41, "hydrogen_bonds_accepted": 1, "angle_from_the_leaving_atom": 73}], "other_changing_bonds": [{"atoms": "Si5–O7", "length_ang": 3.61, "bond_order": 0}, {"atoms": "O6–O7", "length_ang": 1.621, "bond_order": 0.85}, {"atoms": "O6–H25", "length_ang": 2.041, "bond_order": 0}]}, {"point": "the products' complex", "molecules": "Si₅H₁₂OF⁻ + 4 H₂O", "free_energy_at_25_C_kJ_per_mol": {"ωB97M-V": -438.3, "PBE0-D3(BJ)": -411.9, "r²SCAN-D4": -424.6, "LC-ωPBE-D3(BJ)": -423.5, "ωB97M-V in C-PCM": -443.8}, "energy_without_thermal_terms_by_ωB97M-V_kJ_per_mol": -522.0, "centre": "Si2", "centre's_charge": 0.49, "centre's_neighbours": [{"atoms": "Si2–Si5", "group": "SiH₃(F)(O), which leaves", "length_ang": 3.153, "bond_order": 0, "charge": 1.06}, {"atoms": "Si2–Si1", "group": "SiH₃", "length_ang": 2.358, "bond_order": 0.95, "charge": 0.35}, {"atoms": "Si2–Si3", "group": "SiH₃", "length_ang": 2.358, "bond_order": 0.95, "charge": 0.35}, {"atoms": "Si2–Si4", "group": "SiH₃", "length_ang": 2.352, "bond_order": 0.96, "charge": 0.36}, {"atoms": "Si2–O7", "group": "O(Si)", "length_ang": 1.652, "bond_order": 0.78, "charge": -0.98, "hydrogen_bonds_accepted": 2}]}], "barrier": {"at_25_C_kJ_per_mol": {"ωB97M-V": 103.6, "PBE0-D3(BJ)": 102.9, "r²SCAN-D4": 81.3, "LC-ωPBE-D3(BJ)": 145.7, "ωB97M-V in C-PCM": 101.9}, "range_over_the_methods_kJ_per_mol": 64.4, "that_range_as_percent_of_ωB97M-V's_barrier": 62, "by_ωB97M-V_it_runs": "from the separate reactants to saddle 1", "its_parts_by_ωB97M-V_kJ_per_mol": {"energy_in_a_vacuum": -33.4, "the_continuum": 68.4, "zero_point_energy": 7.0, "thermal_enthalpy": -2.3, "minus_T_times_entropy": 63.9}, "the_same_rise_by_the_structures'_B3LYP-D4_kJ_per_mol": 116.5}, "rates": [{"celsius": 25, "barrier_by_ωB97M-V_kJ_per_mol": 103.6, "log10_of_the_rate_per_second_with_1_mol_per_L_of_etchant_with_its_parts_together": {"ωB97M-V": -5.4, "PBE0-D3(BJ)": -5.2, "r²SCAN-D4": -1.4, "LC-ωPBE-D3(BJ)": -12.7, "ωB97M-V in C-PCM": -5.1}}, {"celsius": 80, "barrier_by_ωB97M-V_kJ_per_mol": 114.9, "log10_of_the_rate_per_second_with_1_mol_per_L_of_etchant_with_its_parts_together": {"ωB97M-V": -4.1, "PBE0-D3(BJ)": -4.0, "r²SCAN-D4": -0.8, "LC-ωPBE-D3(BJ)": -10.4, "ωB97M-V in C-PCM": -3.9}}], "another_path": {"mechanism": "oxidation in several steps", "points": ["the reactants' complex", {"point": "saddle 2", "what": "Between the two ends of its descents, Si5–O6 forms, H24 moves from O6 to O10 and H28 moves from O10 to F8.", "unstable_mode_per_cm": "344i", "that_mode_mostly_changes": ["F8–H28", "O6–H24", "O10–H28", "O10–H24"], "free_energy_at_25_C_kJ_per_mol": {"ωB97M-V": 90.5, "PBE0-D3(BJ)": 84.9, "r²SCAN-D4": 75.2, "LC-ωPBE-D3(BJ)": 94.6, "ωB97M-V in C-PCM": 85.8}, "energy_without_thermal_terms_by_ωB97M-V_kJ_per_mol": 24.3, "centre": "Si2", "centre's_charge": -0.21, "centre's_neighbours": [{"atoms": "Si2–Si5", "group": "SiH₃(O), which leaves", "length_ang": 2.357, "bond_order": 0.94, "charge": 0.5}, {"atoms": "Si2–Si1", "group": "SiH₃", "length_ang": 2.347, "bond_order": 0.98, "charge": 0.41, "angle_from_the_leaving_atom": 125}, {"atoms": "Si2–Si3", "group": "SiH₃", "length_ang": 2.344, "bond_order": 0.99, "charge": 0.41, "angle_from_the_leaving_atom": 106}, {"atoms": "Si2–Si4", "group": "SiH₃", "length_ang": 2.345, "bond_order": 0.99, "charge": 0.41, "angle_from_the_leaving_atom": 107}], "other_changing_bonds": [{"atoms": "Si5–O6", "length_ang": 2.191, "bond_order": 0.21}, {"atoms": "O6–H24", "length_ang": 1.369, "bond_order": 0.29}, {"atoms": "F8–H28", "length_ang": 1.167, "bond_order": 0.38}, {"atoms": "O10–H24", "length_ang": 1.092, "bond_order": 0.56}, {"atoms": "O10–H28", "length_ang": 1.18, "bond_order": 0.45}]}, {"point": "intermediate 2", "what": "an intermediate with the bond whole", "molecules": "Si₅H₁₃O₂⁻ + HF + 3 H₂O", "free_energy_at_25_C_kJ_per_mol": {"ωB97M-V": 89.8, "PBE0-D3(BJ)": 87.7, "r²SCAN-D4": 74.3, "LC-ωPBE-D3(BJ)": 102.2, "ωB97M-V in C-PCM": 79.8}, "energy_without_thermal_terms_by_ωB97M-V_kJ_per_mol": 11.2, "centre": "Si2", "centre's_charge": -0.22, "centre's_neighbours": [{"atoms": "Si2–Si5", "group": "SiH₃(O), which leaves", "length_ang": 2.38, "bond_order": 0.88, "charge": 0.58}, {"atoms": "Si2–Si1", "group": "SiH₃", "length_ang": 2.343, "bond_order": 0.99, "charge": 0.41, "angle_from_the_leaving_atom": 108}, {"atoms": "Si2–Si3", "group": "SiH₃", "length_ang": 2.341, "bond_order": 1.0, "charge": 0.4, "angle_from_the_leaving_atom": 109}, {"atoms": "Si2–Si4", "group": "SiH₃", "length_ang": 2.342, "bond_order": 0.98, "charge": 0.4, "angle_from_the_leaving_atom": 119}]}, {"point": "saddle 3", "what": "Between the two ends of its descents, Si2–O6 forms, Si2–Si5 breaks and O6–O7 breaks.", "unstable_mode_per_cm": "378i", "that_mode_mostly_changes": ["O6–O7", "Si2–O6"], "free_energy_at_25_C_kJ_per_mol": {"ωB97M-V": 114.7, "PBE0-D3(BJ)": 104.7, "r²SCAN-D4": 76.4, "LC-ωPBE-D3(BJ)": 143.4, "ωB97M-V in C-PCM": 107.6}, "energy_without_thermal_terms_by_ωB97M-V_kJ_per_mol": 46.8, "centre": "Si2", "centre's_charge": -0.27, "centre's_neighbours": [{"atoms": "Si2–Si5", "group": "SiH₃(O), which leaves", "length_ang": 2.585, "bond_order": 0.53, "charge": 0.75}, {"atoms": "Si2–Si1", "group": "SiH₃", "length_ang": 2.342, "bond_order": 1.0, "charge": 0.38, "angle_from_the_leaving_atom": 115}, {"atoms": "Si2–Si3", "group": "SiH₃", "length_ang": 2.34, "bond_order": 1.0, "charge": 0.39, "angle_from_the_leaving_atom": 125}, {"atoms": "Si2–Si4", "group": "SiH₃", "length_ang": 2.345, "bond_order": 0.98, "charge": 0.38, "angle_from_the_leaving_atom": 101}, {"atoms": "Si2–O6", "group": "O(O)(Si)", "length_ang": 2.658, "bond_order": 0.14, "charge": -0.56, "hydrogen_bonds_accepted": 1, "angle_from_the_leaving_atom": 39}], "other_changing_bonds": [{"atoms": "O6–O7", "length_ang": 1.6, "bond_order": 0.84}]}, "the products' complex"], "barrier_at_25_C_kJ_per_mol": {"ωB97M-V": 114.7, "PBE0-D3(BJ)": 104.7, "r²SCAN-D4": 76.4, "LC-ωPBE-D3(BJ)": 143.4, "ωB97M-V in C-PCM": 107.6}}, "net_reaction": {"about": "That bond's reaction with the neutral reagent, between separate molecules in the continuum with no explicit water, each at 1 mol/L but for water, which is pure. The path's own products may differ from these, as by taking up water. Against eight measured equilibria, ωB97M-V's net reactions are 28 kJ/mol (109%) too favourable for the four in which HF replaces a borate's OH, and 6 (47%) off on average for the rest.", "smiles": "OO + [SiH3][Si]([SiH3])([SiH3])[SiH3] >> O + [SiH3]O[Si]([SiH3])([SiH3])[SiH3]", "free_energy_at_25_C_kJ_per_mol": {"ωB97M-V": -464.9, "PBE0-D3(BJ)": -438.6, "r²SCAN-D4": -451.6, "LC-ωPBE-D3(BJ)": -453.8, "CCSD(T)": -471.8, "ωB97M-V in C-PCM": -466.9}, "energy_without_thermal_terms_by_ωB97M-V_kJ_per_mol": -478.3}, "other_saddles_or_held_points": {"about": "These are the structures' own B3LYP-D4 energies, with no thermal terms, above the reactants' complex. None is on the paths above.", "list": [{"between": ["intermediate 1", "an intermediate with the bond broken and nothing in its place"], "is_a_saddle": false, "energy_kJ_per_mol": 51.4, "changing_bonds_ang": ["Si–O 3.37"]}, {"between": ["the products' complex", "an intermediate with the bond broken and nothing in its place"], "is_a_saddle": true, "energy_kJ_per_mol": 67.5, "changing_bonds_ang": ["Si–O 2.80", "O–O 1.62"]}]}, "starts_in_the_search": 8028, "series": ["Si–SiH₃, with H or SiH₃ on the centre, in which what changes is the number of SiH₃ groups on the centre", "Si–SiH₃, with OH or SiH₃ on the centre, in which what changes is the number of SiH₃ groups on the centre", "Si–SiH₃, with F or SiH₃ on the centre, in which what changes is the number of SiH₃ groups on the centre", "Si–SiH₃, with SiH₃ or OSiH₃ on the centre, in which what changes is the number of OSiH₃ groups on the centre", "Si(SiH₃)₃–SiH₃ with each etchant"], "structures_ang": {"the separate cluster": ["Si -1.645 -0.179 1.660", "Si 0.002 0.001 0.002", "Si -0.176 2.089 -1.051", "Si 2.125 -0.210 0.975", "Si -0.302 -1.699 -1.583", "H -1.563 -1.501 2.335", "H -2.999 -0.040 1.061", "H -1.471 0.885 2.684", "H 0.858 2.225 -2.111", "H 0.011 3.185 -0.065", "H -1.516 2.241 -1.677", "H 2.344 0.861 1.983", "H 2.256 -1.527 1.652", "H 3.184 -0.105 -0.063", "H -1.643 -1.584 -2.216", "H 0.732 -1.605 -2.648", "H -0.197 -3.035 -0.939"], "the reactants' complex": ["Si 3.783 -0.255 -1.898", "Si 1.541 -0.084 -1.230", "Si 0.787 2.085 -1.706", "Si 1.450 -0.469 1.082", "Si 0.300 -1.647 -2.461", "O -1.757 -2.284 0.480", "O -2.699 -2.598 1.531", "F -2.643 1.328 1.974", "O -2.085 -0.750 3.373", "O -2.767 0.078 -0.263", "O -0.781 3.141 1.842", "H 4.319 -1.609 -1.593", "H 3.911 -0.019 -3.361", "H 4.617 0.749 -1.185", "H 1.497 3.083 -0.863", "H -0.672 2.196 -1.445", "H 1.034 2.415 -3.135", "H 1.572 -1.919 1.384", "H 0.192 0.046 1.674", "H 2.589 0.239 1.727", "H 0.663 -1.536 -3.900", "H -1.160 -1.413 -2.331", "H 0.608 -3.028 -2.007", "H -2.110 -1.416 0.126", "H -2.442 -1.958 2.257", "H -2.281 0.091 2.859", "H -1.129 -0.731 3.529", "H -2.717 0.613 0.586", "H -2.208 0.549 -0.898", "H 0.062 2.677 1.951", "H -1.474 2.427 1.899"], "held point 1": ["Si -4.352 -2.702 -0.854", "Si -2.549 -1.767 0.335", "Si -0.915 -2.793 -1.012", "Si -2.558 0.219 -0.928", "Si 0.348 0.526 2.365", "O 1.718 4.034 1.263", "O 2.677 3.633 0.265", "F 1.691 1.461 2.583", "O 4.093 0.437 1.245", "O 1.286 1.998 -1.318", "O 2.652 -0.334 -0.992", "H -5.659 -2.062 -0.496", "H -4.548 -4.154 -0.541", "H -4.311 -2.648 -2.353", "H -1.054 -2.689 -2.502", "H 0.463 -2.265 -0.738", "H -0.797 -4.265 -0.753", "H -3.705 1.118 -0.578", "H -2.614 0.111 -2.424", "H -1.346 1.063 -0.671", "H 0.639 -0.348 1.217", "H 0.169 -0.228 3.622", "H -0.761 1.463 2.109", "H 1.771 3.309 1.915", "H 2.134 3.039 -0.334", "H 3.460 0.953 1.772", "H 4.763 1.082 0.968", "H 0.368 1.849 -1.036", "H 1.731 1.116 -1.221", "H 2.032 -1.034 -0.729", "H 3.171 -0.126 -0.178"], "intermediate 1": ["Si -2.239 1.120 -1.692", "Si -1.266 -0.364 -0.151", "Si -0.541 -1.957 -1.712", "Si -3.275 -1.404 0.476", "Si 0.302 -1.199 2.494", "O 0.106 2.318 1.375", "O 1.181 2.796 0.547", "F 1.015 -1.841 3.849", "O 3.345 1.520 1.436", "O 1.683 1.609 -1.932", "O 3.189 -0.282 -0.634", "H -2.928 2.266 -1.021", "H -3.260 0.544 -2.625", "H -1.218 1.751 -2.588", "H -1.573 -2.472 -2.668", "H 0.564 -1.437 -2.576", "H 0.017 -3.176 -1.049", "H -4.161 -0.477 1.249", "H -3.054 -2.576 1.380", "H -4.133 -1.926 -0.634", "H -0.264 -2.381 1.819", "H -0.695 -0.267 3.051", "H 1.426 -0.566 1.787", "H -0.187 1.475 0.927", "H 1.350 2.052 -1.119", "H 3.170 1.069 2.276", "H 1.990 2.359 0.950", "H 0.886 1.378 -2.435", "H 2.597 0.294 -1.178", "H 2.631 -1.025 -0.359", "H 3.345 0.799 0.756"], "saddle 1": ["Si 0.239 -1.582 -2.282", "Si 1.132 -0.064 -0.734", "Si 3.306 0.174 -1.581", "Si 0.175 1.894 -1.590", "Si 1.520 -2.659 1.334", "O -0.540 1.026 3.074", "O 0.002 0.605 1.605", "F 1.786 -4.053 2.174", "O -2.340 3.007 2.190", "O -2.294 -0.768 0.797", "O -3.715 1.514 0.227", "H 0.889 -2.925 -2.200", "H -1.212 -1.824 -2.006", "H 0.308 -1.187 -3.723", "H 3.413 0.494 -3.039", "H 4.053 1.265 -0.882", "H 4.122 -1.062 -1.382", "H -1.316 1.865 -1.504", "H 0.602 3.106 -0.827", "H 0.482 2.199 -3.023", "H 1.756 -1.589 2.325", "H 0.119 -2.751 0.885", "H 2.510 -2.686 0.244", "H -1.085 0.243 3.274", "H 0.822 0.132 1.845", "H -2.848 2.530 1.497", "H -1.708 2.334 2.526", "H -2.163 -1.339 0.025", "H -1.405 -0.401 0.999", "H -3.380 1.836 -0.624", "H -3.230 0.664 0.376"], "the products' complex": ["Si 0.709 -1.793 -2.681", "Si 0.683 -0.236 -0.911", "Si 2.900 0.484 -0.549", "Si -0.585 1.604 -1.646", "Si 0.646 -2.394 1.388", "O 0.954 3.310 1.903", "O 0.019 -0.884 0.456", "F 1.203 -3.797 2.296", "O -0.604 1.094 2.282", "O -2.697 -1.114 0.304", "O -3.241 1.350 1.365", "H 1.049 -1.091 -3.951", "H 1.711 -2.874 -2.483", "H -0.627 -2.429 -2.854", "H 3.284 1.456 -1.611", "H 3.038 1.161 0.768", "H 3.875 -0.638 -0.596", "H -1.999 1.221 -1.906", "H -0.584 2.723 -0.666", "H -0.001 2.106 -2.920", "H -0.416 -2.139 2.393", "H 0.370 -3.242 0.194", "H 1.987 -1.754 1.510", "H 0.889 3.530 0.962", "H 0.386 2.505 2.006", "H -1.533 1.288 2.022", "H -0.340 0.370 1.667", "H -2.914 -1.238 -0.632", "H -1.708 -1.067 0.334", "H -3.318 2.005 0.654", "H -3.136 0.481 0.903"], "saddle 2": ["Si -0.431 1.189 -2.274", "Si 0.248 -0.872 -1.381", "Si -1.211 -2.484 -2.258", "Si 2.325 -1.338 -2.366", "Si 0.451 -1.358 0.917", "O -0.812 0.401 1.252", "O -1.252 0.479 2.635", "F 1.677 3.141 2.583", "O 0.962 1.107 4.117", "O 0.227 2.589 0.822", "O -3.333 -0.001 0.323", "H 0.671 2.186 -2.238", "H -0.784 0.974 -3.706", "H -1.619 1.768 -1.599", "H -2.623 -2.181 -1.893", "H -0.887 -3.836 -1.727", "H -1.134 -2.544 -3.744", "H 2.679 -2.777 -2.231", "H 3.411 -0.542 -1.730", "H 2.316 -1.007 -3.818", "H -0.674 -2.022 1.625", "H 1.423 -0.608 1.753", "H 1.305 -2.603 0.648", "H -0.250 1.625 1.007", "H -0.420 0.673 3.143", "H 1.313 1.872 3.595", "H 1.621 0.405 4.004", "H 0.949 2.888 1.707", "H -0.474 3.254 0.740", "H -3.287 -0.517 -0.495", "H -2.387 0.137 0.589"], "intermediate 2": ["Si -3.664 0.169 -1.919", "Si -1.610 -0.390 -0.939", "Si -1.705 -2.703 -0.585", "Si 0.050 0.018 -2.540", "Si -1.486 0.710 1.167", "O 1.066 1.791 1.651", "O 0.338 1.020 0.632", "F 3.922 -0.275 -0.219", "O 2.013 -0.155 3.372", "O 1.920 -1.055 0.779", "O 3.309 2.340 0.229", "H -3.812 1.644 -2.064", "H -4.807 -0.316 -1.098", "H -3.804 -0.427 -3.277", "H -2.708 -3.031 0.467", "H -2.094 -3.445 -1.817", "H -0.391 -3.238 -0.137", "H 1.376 -0.503 -2.117", "H 0.195 1.478 -2.794", "H -0.280 -0.621 -3.847", "H -0.990 0.023 2.402", "H -1.691 2.187 1.285", "H -2.980 0.352 1.432", "H 1.879 2.056 1.141", "H 1.251 -0.310 0.625", "H 1.630 0.610 2.876", "H 1.290 -0.476 3.932", "H 3.021 -0.654 0.233", "H 2.053 -1.007 1.756", "H 3.604 1.433 -0.014", "H 3.106 2.773 -0.615"], "saddle 3": ["Si -1.159 2.376 1.556", "Si -1.508 0.757 -0.100", "Si -1.319 1.883 -2.142", "Si -3.788 0.246 0.093", "Si -0.448 -1.546 0.408", "O 0.690 -0.658 -0.585", "O 1.994 -1.462 -1.046", "F 3.506 0.997 1.809", "O 3.339 -1.716 1.341", "O 2.262 1.503 -0.190", "O 1.178 -3.749 -2.296", "H -2.185 3.459 1.570", "H 0.164 3.049 1.397", "H -1.166 1.763 2.916", "H -2.289 3.003 -2.323", "H -1.534 0.948 -3.284", "H 0.043 2.467 -2.312", "H -4.676 1.444 0.163", "H -4.057 -0.557 1.321", "H -4.258 -0.570 -1.063", "H -0.883 -1.312 1.832", "H -1.567 -2.247 -0.294", "H 0.505 -2.690 0.664", "H 1.595 0.779 -0.327", "H 2.465 -1.581 -0.180", "H 3.433 -0.788 1.642", "H 2.751 -2.131 1.991", "H 2.966 1.242 0.972", "H 1.758 2.327 -0.101", "H 0.721 -4.290 -1.635", "H 1.467 -2.943 -1.799"]}, "run_times": ["search by a learned potential (OrbMol-v2) plus a model of solvation (31 atoms): 837 s on 32 vCPUs (Intel Xeon).", "convergence of saddles, with the descents to their ends, by B3LYP-D4 in C-PCM water, in PySCF, 7 runs (31 atoms): 757 to 4,440 s each on 16 vCPUs (AMD EPYC, Intel Xeon).", "relaxation of the lowest candidates by B3LYP-D4 in C-PCM water, in PySCF, 4 runs (31 atoms): 469 to 1,172 s each on 16 vCPUs (AMD EPYC, Intel Xeon).", "vibrations by B3LYP-D4 in C-PCM water, in PySCF, 9 runs (31 atoms): 757 to 1,608 s each on 32 vCPUs (AMD EPYC, Intel Xeon).", "def2-TZVPD single points in PySCF, in four functionals in SMD water, and in ωB97M-V also in C-PCM and a vacuum, 11 runs (31 atoms): 742 to 1,840 s each on 8 vCPUs (AMD EPYC, Intel Xeon).", "search by a learned potential (OrbMol-v2) plus a model of solvation, 3 runs (14 to 18 atoms): 20 to 355 s each on 16 vCPUs (AMD EPYC).", "relaxation of the lowest candidates by B3LYP-D4 in C-PCM water, in PySCF, 2 runs (17 to 18 atoms): 21 to 213 s each on 8 vCPUs (AMD EPYC).", "vibrations by B3LYP-D4 in C-PCM water, in PySCF, 2 runs (17 to 18 atoms): 272 to 277 s each on 16 vCPUs (AMD EPYC).", "relaxation of the lowest candidates by B3LYP-D4 in C-PCM water, in PySCF, 3 runs (3 to 14 atoms): 17 to 152 s each on 4 vCPUs (AMD EPYC).", "vibrations by B3LYP-D4 in C-PCM water, in PySCF, 3 runs (3 to 14 atoms): 7 to 247 s each on 4 vCPUs (AMD EPYC).", "search by a learned potential (OrbMol-v2) plus a model of solvation, 2 runs (3 to 4 atoms): 10 to 60 s each on 4 vCPUs (AMD EPYC).", "def2-TZVPD single points in PySCF, in four functionals in SMD water, and in ωB97M-V also in C-PCM and a vacuum, 5 runs (3 to 18 atoms): 18 to 194 s each on 4 vCPUs (AMD EPYC)."]}